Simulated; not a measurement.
{"formula": "SeO2", "space_group": "P2_12_12_1", "property": "electronic permittivity and Born charges", "method": {"name": "HSE06 perturbation theory, with the ions held, on the structure from r²SCAN+rVV10", "program": "dft", "known_error": "In our tests of HSE06 on 19 crystals without moments, the electronic permittivity was typically 2% from the measured one, and at worst 35% too low."}, "notes": ["The indices and the reflectance, at normal incidence, hold well below the gap and above the vibrations, and the polarisability is by Clausius and Mossotti's relation. A single permittivity is a mean over directions, and the single index and the reflectance follow from the mean electronic permittivity. The principal indices are listed lowest first, and the birefringence is their spread.", "Tensors have x along a and y in the plane of a and b, and a Born tensor is that of the atom at its site's listed position, with a row for each direction of the field. An element's sites are numbered in the structure's order.", "The structure's stability wasn't tested in HSE06.", "The remaining notes are on the crystal's structure and ground state.", "The gap in r²SCAN+rVV10 is typically 20 to 30% too narrow, by our tests."], "caution": "The crystal's structure or ground state is in some doubt; see the notes after the results.", "values": {"electronic_permittivity": 3.8, "refractive_index": 1.95, "principal_refractive_indices": [1.775, 2.017, 2.046], "birefringence": 0.272, "reflectance_below_the_gap": 0.104, "electronic_polarisability_Å3_per_formula_unit": 4.95, "electronic_permittivity_tensor": [[4.07, 0, 0], [0, 3.15, 0], [0, 0, 4.19]], "born_charges_e": [{"site": "Se", "mean": 3.57, "tensor": [[3.92, 0.85, 0.35], [0.25, 2.51, 0.17], [-0.36, 0.95, 4.29]]}, {"site": "O1", "mean": -1.62, "tensor": [[-0.96, 0.04, 0.06], [0.31, -1.32, 0.35], [-0.21, 0.94, -2.59]]}, {"site": "O2", "mean": -1.95, "tensor": [[-2.96, -1.2, 0.95], [-0.29, -1.2, 0.3], [1.02, 1.35, -1.7]]}]}, "measured": ["Measured on SeO2 (P42/mbc): refractive index 1.76 (at 589 nm).", "Measured on SeO2 (P42/mbc): size of the birefringence 0.03 (at 589 nm)."], "structure": {"cell": {"a": 4.285, "b": 4.993, "c": 8.026}, "sites": [["Se", "4a", 0.1718, 0.0676, 0.4024], ["O", "4a", 0.1959, 0.1971, 0.2174], ["O", "4a", 0.2203, 0.6386, 0.0334]], "relaxed_in": "r²SCAN+rVV10", "starting_structure": "a calculated one from the Alexandria database"}, "ground_state": {"method": "r²SCAN+rVV10", "program": "dft", "energy_above_hull_meV_per_atom": 20, "magnetic_order": "none"}, "notes_on_the_results": {"notes": ["The remaining notes are on the crystal's structure and ground state.", "The crystal lies 20 meV per atom above another structure of this formula, a measured one (COD 9008418) in space group P4_2/mbc."]}, "run_times": {"this_property": ["HSE06 single point (12 atoms, 18 k-points): 12 s on 16 vCPUs (AMD EPYC).", "HSE06 DFPT permittivity and Born charges with their ground state (12 atoms, 18 k-points, further k-points of its own for the field's response): 43 s on 16 vCPUs (AMD EPYC).", "Together these used 15 vCPU-minutes."]}}